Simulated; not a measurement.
{"material": "amorphous SiO₂/largely crystalline HfO₂ with an oxide layer of 50% Sr and 50% Ta", "family": "dipole layers between amorphous silica and largely crystalline hafnia", "design": {"dopant": "Ta", "codopant": "Sr", "share": 50}, "added_cations_1e14_per_cm2": {"Sr": 3.63, "Ta": 3.63}, "method": "Learned potentials made this structure. NEP89 quenched the two films, and PET-MAD relaxed them, and then, with every mass set to 25 u, melted the middle of the stack at 5000 K, held it at 3200 K for 4.5 ps, cooled it to 1400 K in 9 ps and then to 100 K, and relaxed it. r²SCAN at 500 eV (PAW, Γ point, dipole correction) then relaxed it for up to 12 steps, towards 0.12 eV/Å. Atoms tagged 0 stayed where the potentials put them, and those tagged 2 moved as one body. The undoped stacks' and crystalline oxides' values were calculated beforehand in the DFT code, with the same PAW files. A threshold shift is the vacuum step of a blank, which is the same stack with a layer of HfO₂, less this stack's.", "check_against_measurements": "This method missed its check: for six elements, differences between mean shifts were 0.32 V off, where 0.25 was allowed and predicting no change gives 0.44. That supports a large change's direction, and not its size. The other quantities are unchecked. Measured with Sr alone, in other stacks: the most negative of five caps of unknown dose (Kirsch et al., Applied Physics Letters, 2008), whose shifts were 0.25 to 0.6 V in size (Sivasubramani et al., VLSI Symposium 2007).", "limits": "There is no silicon channel, gate metal or fixed charge, and the layer was put at the interface by hand. The potentials have no explicit long-range electrostatics. PET-MAD's energies favour large dipoles more than r²SCAN's do, so it probably exaggerates differences between layers. The slab's free faces can set its gap. The melt's height is fixed by an assumed volume for each oxide, which the added thickness mostly repeats.", "note": "This is one small glass. Its step scatters from glass to glass by 0.6 to 1.2 V, depending on the layer, so only the mean of many is a prediction. A state's shares are as the DFT code divides it among the atoms, and another division would give other shares.", "zero_of_the_shifts": "The blank only adds HfO₂ to HfO₂, which should shift nothing, yet its vacuum step lies 0.26 ± 0.05 V from that of the stack with no layer, for an unknown cause. So the zero of these shifts is unsure by about that much, and those from the blank were mostly more negative than the measured ones.", "threshold_shift_of_all_cells_V": {"mean": -0.627, "standard_error": 0.074, "cells": 128, "mean_from_the_stack_with_no_layer": -0.362}, "r2SCAN": {"vacuum_step_hafnia_less_silica_eV": -0.443, "slab_gap_eV": 4.423, "highest_filled_state_shares": {"Si": 0.0, "O": 0.96, "Hf": 0.04, "Ta": 0.0, "Sr": 0.0}, "lowest_empty_state_shares": {"Si": 0.03, "O": 0.45, "Hf": 0.31, "Ta": 0.2, "Sr": 0.02}, "threshold_shift_V": -1.409, "largest_force_left_eV_per_angstrom": 0.389, "dopants": {"Sr": {"effective_coordination_number": 5.09, "oxygen_bond_angstrom": 2.569, "share_of_its_oxygens_on_Si": 0.61, "share_of_its_oxygens_on_Hf": 0.28}, "Ta": {"effective_coordination_number": 4.24, "oxygen_bond_angstrom": 1.882, "share_of_its_oxygens_on_Si": 0.39, "share_of_its_oxygens_on_Hf": 0.44}}, "Si_O_Si_bridges": 41, "oxygens_on_one_Si": 14, "O_O_bonds": 0}, "structure_from_the_learned_potentials": {"cell_angstrom": [10.5, 10.5, 29.0], "elements": "Si Si Si O O O O O Si O O O O O O O O O Si O Si O O O Si O O O O O Si O Si O O Si Si O Si Si Si O O O Si O O O Si O O Si O Si Si O O O O O O O O Si O O O Si Si O Si Si Hf O O Hf Hf O Hf O O O O O O Hf O Hf O Hf Hf O O Hf Hf O O O O Hf O O Hf O O O O Hf Hf Hf O Hf O O O O O Hf O O O O O Hf O Hf Hf O Hf O O O Hf O Hf O O O O O Hf O O O Ta O O O O O O Ta O Ta O O Sr O O O Sr O Ta Sr Sr O", "tags": "1010001100100101101101001010101101011000111101100110110100011001010110001221222122211212222212121222111211211122111121211121212211112222212111211111111111111111111111", "positions_angstrom": [[5.305, 9.568, 10.368], [5.356, 6.507, 5.655], [5.544, 1.571, 8.957], [4.18, 5.397, 5.494], [1.628, 4.806, 5.423], [1.114, 8.47, 7.589], [4.637, 2.156, 10.177], [3.968, 6.554, 12.236], [8.049, 5.33, 5.867], [6.78, 2.412, 8.32], [10.413, 1.364, 12.683], [6.089, 2.103, 5.803], [2.906, 4.525, 7.718], [3.07, 1.758, 12.336], [0.042, 10.028, 5.791], [8.613, 2.876, 11.192], [3.848, 8.517, 14.482], [6.75, 5.894, 5.062], [2.838, 5.613, 8.951], [6.108, 9.249, 11.726], [1.043, 8.726, 5.997], [5.35, 8.13, 9.616], [2.514, 9.02, 5.438], [9.442, 9.755, 8.123], [0.556, 1.65, 9.311], [4.476, 9.098, 7.341], [3.84, 10.202, 10.749], [7.927, 3.803, 6.376], [1.224, 8.432, 14.664], [8.487, 1.21, 6.572], [9.523, 3.906, 10.33], [2.05, 1.394, 9.872], [0.017, 8.71, 8.747], [10.109, 4.916, 11.465], [3.513, 2.834, 5.782], [7.742, 8.726, 15.051], [9.236, 1.379, 11.618], [0.571, 7.324, 5.337], [4.574, 1.642, 6.155], [4.758, 7.742, 8.175], [3.372, 1.319, 10.829], [9.877, 0.925, 10.179], [6.125, 0.151, 9.488], [5.617, 1.079, 13.058], [0.358, 5.767, 5.776], [0.253, 3.24, 9.548], [0.744, 9.124, 10.078], [5.62, 6.753, 7.238], [9.351, 6.058, 8.302], [1.5, 5.941, 9.873], [8.752, 4.922, 9.33], [4.083, 9.208, 5.761], [3.877, 5.03, 10.086], [0.982, 5.812, 11.437], [9.804, 0.37, 6.995], [9.59, 7.384, 9.15], [4.896, 7.964, 5.036], [0.142, 5.61, 7.396], [4.504, 1.344, 7.759], [8.022, 0.431, 12.15], [2.108, 4.778, 12.09], [0.369, 1.413, 7.699], [4.37, 0.25, 5.337], [3.681, 5.036, 11.687], [9.456, 5.36, 5.04], [0.576, 7.045, 12.372], [3.315, 7.041, 8.342], [2.561, 8.78, 15.533], [6.645, 10.372, 12.792], [8.207, 6.273, 7.188], [3.06, 4.377, 6.095], [7.349, 2.369, 6.784], [6.683, 8.142, 18.341], [10.058, 5.301, 23.908], [6.561, 8.108, 23.963], [8.396, 0.043, 19.833], [1.311, 9.259, 23.532], [10.06, 0.051, 23.909], [8.308, 4.009, 23.537], [4.795, 9.128, 18.284], [1.31, 7.789, 22.142], [1.308, 5.265, 21.95], [3.058, 5.302, 23.903], [6.008, 3.264, 14.798], [10.048, 9.156, 19.96], [3.06, 1.426, 22.433], [6.648, 4.371, 19.741], [8.312, 9.258, 23.536], [6.556, 2.859, 23.964], [6.559, 1.422, 22.439], [1.309, 4.009, 23.531], [8.307, 2.538, 22.15], [10.058, 1.162, 20.414], [3.06, 6.675, 22.433], [8.536, 4.92, 19.574], [4.818, 0.015, 21.951], [6.7, 9.339, 19.925], [3.06, 8.111, 23.959], [4.815, 5.266, 21.952], [4.81, 4.009, 23.534], [5.461, 6.878, 19.399], [4.361, 1.38, 18.037], [4.95, 0.274, 19.664], [8.31, 7.788, 22.147], [9.846, 6.921, 16.462], [2.2, 8.81, 19.389], [8.309, 5.262, 21.953], [2.471, 5.407, 16.628], [10.071, 7.684, 18.54], [3.506, 7.59, 18.657], [4.812, 7.79, 22.145], [10.057, 1.423, 22.436], [3.064, 3.825, 19.897], [3.098, 0.839, 20.359], [8.845, 7.999, 14.086], [6.418, 6.536, 13.796], [8.309, 0.013, 21.954], [10.33, 2.837, 17.841], [6.559, 5.299, 23.91], [8.462, 9.268, 18.057], [4.012, 5.481, 17.914], [2.659, 10.308, 16.022], [1.308, 0.014, 21.949], [1.25, 10.466, 19.896], [10.063, 8.111, 23.96], [4.74, 4.943, 19.79], [4.813, 9.259, 23.534], [1.307, 2.538, 22.142], [1.492, 5.002, 19.928], [2.817, 7.619, 16.669], [6.604, 1.288, 20.255], [10.138, 6.343, 20.229], [6.561, 6.673, 22.437], [4.81, 2.54, 22.144], [10.059, 6.674, 22.435], [6.56, 0.049, 23.912], [3.061, 0.052, 23.902], [1.24, 1.2, 18.246], [3.058, 2.861, 23.957], [4.044, 5.607, 15.148], [2.803, 1.566, 16.942], [3.077, 6.406, 20.338], [10.06, 2.861, 23.961], [1.341, 6.182, 18.228], [4.705, 2.59, 13.782], [9.265, 5.4, 14.133], [1.688, 3.556, 17.09], [0.418, 9.22, 17.333], [6.966, 7.892, 16.215], [3.298, 2.446, 15.059], [4.621, 4.054, 12.526], [9.759, 0.064, 16.84], [10.382, 3.774, 19.65], [10.406, 6.773, 14.729], [8.818, 4.138, 17.665], [10.469, 1.655, 16.014], [8.26, 6.623, 12.188], [8.57, 10.048, 15.536], [6.653, 9.462, 14.109], [8.173, 6.698, 18.665], [1.255, 9.552, 12.245], [1.335, 5.51, 14.956], [4.636, 6.862, 13.983], [0.971, 3.09, 13.929], [7.436, 5.141, 15.791], [8.948, 1.256, 18.125]]}, "structure_after_r2SCAN": {"cell_angstrom": [10.5, 10.5, 29.0], "elements": "Si Si Si O O O O O Si O O O O O O O O O Si O Si O O O Si O O O O O Si O Si O O Si Si O Si Si Si O O O Si O O O Si O O Si O Si Si O O O O O O O O Si O O O Si Si O Si Si Hf O O Hf Hf O Hf O O O O O O Hf O Hf O Hf Hf O O Hf Hf O O O O Hf O O Hf O O O O Hf Hf Hf O Hf O O O O O Hf O O O O O Hf O Hf Hf O Hf O O O Hf O Hf O O O O O Hf O O O Ta O O O O O O Ta O Ta O O Sr O O O Sr O Ta Sr Sr O", "tags": "1010001100100101101101001010101101011000111101100110110100011001010110001221222122211212222212121222111211211122111121211121212211112222212111211111111111111111111111", "positions_angstrom": [[5.406, 9.552, 10.348], [5.356, 6.507, 5.655], [5.583, 1.53, 8.934], [4.18, 5.397, 5.494], [1.628, 4.806, 5.423], [1.114, 8.47, 7.589], [4.747, 2.121, 10.186], [4.668, 6.558, 12.053], [8.049, 5.33, 5.867], [6.78, 2.412, 8.32], [10.651, 1.439, 12.707], [6.089, 2.103, 5.803], [2.906, 4.525, 7.718], [3.072, 1.626, 12.248], [0.042, 10.028, 5.791], [8.9, 2.968, 11.246], [4.869, 8.757, 14.199], [6.75, 5.894, 5.062], [3.007, 5.58, 8.935], [6.259, 9.295, 11.696], [1.043, 8.726, 5.997], [5.392, 8.118, 9.6], [2.514, 9.02, 5.438], [9.442, 9.755, 8.123], [0.719, 1.722, 9.255], [4.476, 9.098, 7.341], [3.934, 10.163, 10.695], [7.927, 3.803, 6.376], [2.272, 8.708, 14.408], [8.487, 1.21, 6.572], [9.802, 4.005, 10.405], [2.227, 1.38, 9.702], [0.017, 8.71, 8.747], [10.518, 4.968, 11.523], [3.513, 2.834, 5.782], [8.722, 9.042, 14.854], [9.515, 1.468, 11.61], [0.571, 7.324, 5.337], [4.574, 1.642, 6.155], [4.758, 7.742, 8.175], [3.463, 1.281, 10.769], [10.122, 0.99, 10.178], [6.199, 0.11, 9.414], [6.072, 1.066, 13.131], [0.358, 5.767, 5.776], [0.468, 3.31, 9.531], [0.637, 9.031, 10.161], [5.62, 6.753, 7.238], [9.351, 6.058, 8.302], [1.712, 5.868, 9.864], [8.928, 4.958, 9.429], [4.083, 9.208, 5.761], [4.198, 5.06, 9.932], [1.448, 5.778, 11.463], [9.804, 0.37, 6.995], [9.567, 7.399, 9.123], [4.896, 7.964, 5.036], [0.142, 5.61, 7.396], [4.504, 1.344, 7.759], [8.291, 0.442, 11.892], [2.658, 4.82, 12.036], [0.369, 1.413, 7.699], [4.37, 0.25, 5.337], [4.218, 5.079, 11.552], [9.456, 5.36, 5.04], [1.225, 7.101, 12.315], [3.315, 7.041, 8.342], [3.619, 9.08, 15.256], [7.028, 10.353, 12.688], [8.207, 6.273, 7.188], [3.06, 4.377, 6.095], [7.349, 2.369, 6.784], [7.879, 8.55, 18.214], [11.316, 5.721, 23.698], [7.819, 8.528, 23.754], [9.515, 0.544, 19.627], [2.57, 9.679, 23.323], [11.318, 0.471, 23.699], [9.567, 4.428, 23.327], [5.871, 9.502, 18.177], [2.568, 8.209, 21.932], [2.566, 5.684, 21.74], [4.317, 5.721, 23.694], [7.093, 3.535, 14.472], [11.096, 9.621, 19.563], [4.318, 1.845, 22.224], [7.907, 4.852, 19.519], [9.57, 9.678, 23.327], [7.815, 3.278, 23.754], [7.817, 1.842, 22.229], [2.567, 4.429, 23.322], [9.565, 2.957, 21.941], [11.3, 1.564, 20.2], [4.319, 7.095, 22.224], [9.794, 5.434, 19.351], [6.076, 0.434, 21.741], [7.87, 9.723, 19.825], [4.319, 8.531, 23.749], [6.073, 5.685, 21.742], [6.068, 4.429, 23.324], [6.634, 7.265, 19.177], [5.568, 1.726, 17.791], [6.169, 0.647, 19.464], [9.568, 8.208, 21.938], [11.11, 7.314, 16.409], [3.002, 9.019, 18.892], [9.567, 5.682, 21.744], [3.636, 5.671, 16.389], [11.585, 8.089, 18.329], [4.645, 7.921, 18.382], [6.07, 8.209, 21.936], [11.316, 1.843, 22.227], [4.343, 4.214, 19.738], [4.303, 1.07, 20.115], [9.924, 8.384, 13.962], [7.349, 6.698, 13.393], [9.567, 0.432, 21.744], [11.49, 3.242, 17.682], [7.817, 5.719, 23.701], [9.164, 10.101, 17.743], [5.216, 5.893, 17.667], [3.76, 10.598, 15.787], [2.566, 0.434, 21.74], [2.381, 10.836, 19.678], [11.321, 8.53, 23.75], [5.987, 5.363, 19.584], [6.072, 9.679, 23.325], [2.566, 2.958, 21.933], [2.737, 5.338, 19.752], [3.894, 7.939, 16.412], [7.803, 1.733, 20.05], [11.464, 6.782, 20.026], [7.819, 7.092, 22.228], [6.068, 2.959, 21.935], [11.317, 7.094, 22.226], [7.818, 0.469, 23.703], [4.319, 0.471, 23.693], [2.442, 1.585, 18.074], [4.316, 3.281, 23.748], [5.164, 5.871, 14.89], [3.952, 1.838, 16.783], [4.282, 6.833, 20.116], [11.318, 3.28, 23.752], [2.612, 6.457, 18.018], [5.666, 2.844, 13.683], [10.194, 5.713, 14.222], [2.902, 3.86, 16.948], [1.198, 9.775, 16.911], [8.121, 8.16, 16.074], [4.31, 2.815, 14.934], [5.185, 4.009, 12.244], [10.456, 0.535, 16.545], [11.58, 4.202, 19.474], [11.436, 7.021, 14.634], [10.043, 4.635, 17.479], [11.369, 2.109, 15.839], [9.196, 7.225, 11.945], [9.263, 10.56, 15.165], [7.467, 9.352, 13.847], [9.436, 7.267, 18.574], [1.515, 9.768, 12.24], [2.396, 5.801, 14.796], [5.592, 7.101, 13.623], [1.687, 3.065, 13.725], [8.349, 5.421, 15.681], [10.065, 1.82, 18.005]]}, "run_times": ["melt and quench of 2 cells with the learned potential PET-MAD, 64 runs (166 atoms): 3,141 to 6,192 s each on 4 vCPUs (AMD EPYC).", "r²SCAN relaxation, 128 runs (166 atoms): 117 to 1,399 s each on 16 vCPUs (AMD EPYC, Intel Xeon).", "HSE06 single point, 4 runs (166 atoms): 472 to 750 s each on 16 vCPUs (AMD EPYC, Intel Xeon)."]}